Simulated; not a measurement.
{"series": "Selective deposition: a molecule's loss from a layer of each inhibitor on amorphous Ta₂O₅ with 4.7 OH per nm², by heat", "what_changes": "the inhibitor", "about": "These values are gathered from the members' own records, and the series may have further members that aren't given here. A pair of members is compared in the methods that have both. The methods disagree on it if two put it in opposite orders, each by more than any stated margin, and it's otherwise too close to tell if one is within that margin. Signs are counted likewise. A percentage is null where the mean size is within the margin. Agreement between methods doesn't show that they're right.", "quantities": [{"quantity": "the energy of the fastest reaction's top, from the reactants, in eV", "methods_and_checks": ["Each member is the first loss from one small, full layer, of a molecule from its better-held half (or of the nearest pairs, for a disulfide). A molecule's going back as it came is left out of the losses by heat. Which sorts were searched depends on what lies near those molecules, such as a proton of the face's, so a difference between members may be their packings' doing. A lower path, or another reaction altogether, may exist. Plane-wave PAW DFT on slabs in the DFT code. Learned potentials proposed the structures, r²SCAN+rVV10 converged them, and any other method is a single point on those. Energies have no zero-point terms. The fastest of the searched reactions is taken for each member, by transition-state theory at 250 °C and 10 Pa, so its sort can change along the series. No rate can exceed the gas's collisions with a site. A star marks what is bound to the surface, and an amorphous face is one small patch, whose sites may not be typical. A product can fall back until its by-product leaves, or until a further step uses it up, which is assumed to take a second. An H atom that splits off an arriving molecule on a metal is assumed not to return. This method's transition states missed our check against measurements: r²SCAN+rVV10 put 18 of 19, mostly of small molecules on silicon and metals, lower against the gas than experiments do, and was off by 0.38 eV on average (76% of their mean size, or 3.7 decades in a rate at 250 °C), and rev-vdW-DF2 by 0.30 eV (59%). A second check judged r²SCAN+rVV10's mean errors by pass marks that we fixed beforehand. Its measurements are mostly of small molecules, and its desorptions mostly of weakly bound ones, near 200 K. The 55 free-energy barriers to desorption from metals were 22% off, mostly too high, which passes, but is no better than guessing one value for all (rev-vdW-DF2 was 30% off, mostly too low, and misses). Without Au and Ag r²SCAN+rVV10's error is 32%, which would miss. The 31 on bare oxides and graphite were 18% off, which passes (rev-vdW-DF2 was 29% off, and misses). The 20 prefactors of desorption were 1.5 decades off, mostly too high, which only just passes, but is no better than guessing one value for all. The 16 free-energy barriers to a first reaction on metals were 26% off, mostly too low, which misses (rev-vdW-DF2 was 26% off, mostly too low, and misses). The 14 free-energy barriers to a layer's decomposition on metals were 51% off, mostly too high, which misses, and is no better than guessing one value for all (rev-vdW-DF2 was 50% off, and misses). The worst was four times too high, in a perfect layer that left its fragments no free site, and 3 more layers gave no value. The 10 chances that a precursor reacts at a collision were 4.2 decades off, too high in 8, which misses, and is no better than guessing one value for all (rev-vdW-DF2 was 4.0 decades off, too high in 8, and misses). About half of those references are our estimates from the dose that saturates a face, whereas the calculation is for its best site. The 12 chances that H₂ or CH₄ reacts at a collision with a metal were 1.6 decades off, too high in 12, which passes (rev-vdW-DF2 was 1.0 decades off, too high in 10, and passes). The 43 full layers' densities were 27% off, which misses. On metals the outcome was right for 42 of 43 molecules that react on heating, and 18 of 27 that leave whole, which misses. Another 5 of its slowest cases hadn't ended. No rate was checked for a precursor of Mo, Ru or Hf, on a native oxide, or for any precursor on a layer. These are calculated steps on ideal slabs, and no forecast of whether or where a film grows, even where the methods agree. A rule that we built on such steps called 22 of 50 published cases of selective deposition rightly (44%), where always saying “no selectivity” gets 25."], "members": [{"member": "AcOH [acetic acid]", "note": "AcOH* → AcOH. Its top has no imaginary vibration among the atoms that were moved, so it's very flat, or needs more of the face to move. Its saddle is very loose, or another motion's. In r²SCAN+rVV10 its products lie 0.26 eV above that top, which can matter more to its rate. The step AcOH* → AcOH uses up a cell's 1 remaining acidic H, so by itself it can take at most 1 of its 5 molecules, and only thins the layer. The layer is crowded, in that its weakest molecule gains up to 0.5 eV less than a lone one in r²SCAN+rVV10. Any one molecule's loss can relieve that, so a fast loss may only thin the layer.", "r²SCAN+rVV10": 0.82, "rev-vdW-DF2": 0.75, "optB88-vdW": 0.72, "HSE06-D3(BJ)": 0.77, "ωB97M-V": 0.75}, {"member": "BuSH [butanethiol]", "note": "C₄H₉S* → C₄H₈ + S* + H*.", "r²SCAN+rVV10": 1.94, "rev-vdW-DF2": 1.82, "optB88-vdW": 1.84, "HSE06-D3(BJ)": 2.09, "ωB97M-V": 2.25}, {"member": "EtOH [ethanol]", "note": "C₂H₅O* → C₂H₄ + O* + H*. The layer is crowded, in that its weakest molecule gains 0.4 eV less than a lone one in r²SCAN+rVV10. Any one molecule's loss can relieve that, so a fast loss may only thin the layer.", "r²SCAN+rVV10": 2.05, "rev-vdW-DF2": 1.97, "optB88-vdW": 1.98, "HSE06-D3(BJ)": 2.24, "ωB97M-V": 2.34}, {"member": "Hacac [acetylacetone (enol)]", "note": "C₅H₇O₂* + H* → Hacac. A stretch of its way has no located saddle, and a higher one may lie there. The step C₅H₇O₂* + H* → Hacac uses up a cell's 2 remaining acidic H, so by itself it can take at most 2 of its 4 molecules, and only thins the layer. The layer is crowded, in that its weakest molecule gains 1.1 eV less than a lone one in r²SCAN+rVV10. Any one molecule's loss can relieve that, so a fast loss may only thin the layer.", "r²SCAN+rVV10": 1.2, "rev-vdW-DF2": 1.11, "optB88-vdW": 1.2, "HSE06-D3(BJ)": 1.16, "ωB97M-V": 1.42}, {"member": "Si(nPr)(OMe)₃ [trimethoxy(propyl)silane]", "note": "C₅H₁₃O₃Si* + H* → C₅H₁₄O₃Si. A stretch of its way has no located saddle, and a higher one may lie there. In r²SCAN+rVV10 its products lie 0.97 eV above that top, which can matter more to its rate. The layer is crowded, in that its weakest molecule gains 0.3 eV less than a lone one in r²SCAN+rVV10. Any one molecule's loss can relieve that, so a fast loss may only thin the layer.", "r²SCAN+rVV10": 1.41, "rev-vdW-DF2": 1.4, "optB88-vdW": 1.41, "HSE06-D3(BJ)": 1.58, "ωB97M-V": 1.44}, {"member": "SiMe₂(NMe₂)₂ [bis(dimethylamino)dimethylsilane]", "note": "C₄H₁₂NOSi* + H* → C₄H₁₃NOSi. In r²SCAN+rVV10 its products lie 1.66 eV above that top, which can matter more to its rate. The step C₄H₁₂NOSi* + H* → C₄H₁₃NOSi uses up a cell's 2 remaining acidic H, so by itself it can take at most 2 of its 4 molecules, and only thins the layer. The layer is crowded, in that its weakest molecule gains 0.8 eV less than a lone one in r²SCAN+rVV10. Any one molecule's loss can relieve that, so a fast loss may only thin the layer.", "r²SCAN+rVV10": 0.53, "rev-vdW-DF2": 0.58, "optB88-vdW": 0.58, "HSE06-D3(BJ)": 0.62, "ωB97M-V": 0.57}, {"member": "SiMe₃(NMe₂) [(dimethylamino)trimethylsilane]", "note": "C₃H₉OSi* + H* → C₃H₁₀OSi. In r²SCAN+rVV10 its products lie 0.39 eV above that top, which can matter more to its rate. The step C₃H₉OSi* + H* → C₃H₁₀OSi uses up a cell's 1 remaining acidic H, so by itself it can take at most 1 of its 5 molecules, and only thins the layer. The layer is crowded, in that its weakest molecule gains 0.4 eV less than a lone one in r²SCAN+rVV10. Any one molecule's loss can relieve that, so a fast loss may only thin the layer.", "r²SCAN+rVV10": 1.22, "rev-vdW-DF2": 1.09, "optB88-vdW": 1.14, "HSE06-D3(BJ)": 1.28, "ωB97M-V": 1.35}, {"member": "hexyne [3-hexyne]", "note": "C₆H₁₁O* + H* → C₆H₁₂O. In r²SCAN+rVV10 its products lie 0.88 eV above that top, which can matter more to its rate. The step C₆H₁₁O* + H* → C₆H₁₂O uses up a cell's 2 remaining acidic H, so by itself it can take at most 2 of its 4 molecules, and only thins the layer. The C₆H₁₂O that leaves is the enol. The ketone wasn't searched, and may leave sooner.", "r²SCAN+rVV10": 0.67, "rev-vdW-DF2": 0.64, "optB88-vdW": 0.67, "HSE06-D3(BJ)": 0.71, "ωB97M-V": 0.74}], "agreement": {"margin": 0.03, "all methods": {"on_each_member's_sign": {"agree": 8, "disagree": 0}, "on_each_pair's_order": {"agree": 25, "disagree": 1, "too_close_to_tell": 2}}, "rev-vdW-DF2 against r²SCAN+rVV10": {"on_each_member's_sign": {"agree": 8, "disagree": 0}, "on_each_pair's_order": {"agree": 27, "disagree": 0, "too_close_to_tell": 1}, "mean_difference": -0.06, "mean_absolute_difference_as_percent_of_the_mean_size": 5.9, "mean_absolute_difference_in_changes_between_members_as_percent_of_their_mean_size": 10.6}, "optB88-vdW against r²SCAN+rVV10": {"on_each_member's_sign": {"agree": 8, "disagree": 0}, "on_each_pair's_order": {"agree": 27, "disagree": 0, "too_close_to_tell": 1}, "mean_difference": -0.0375, "mean_absolute_difference_as_percent_of_the_mean_size": 4.1, "mean_absolute_difference_in_changes_between_members_as_percent_of_their_mean_size": 9.9}, "HSE06-D3(BJ) against r²SCAN+rVV10": {"on_each_member's_sign": {"agree": 8, "disagree": 0}, "on_each_pair's_order": {"agree": 27, "disagree": 0, "too_close_to_tell": 1}, "mean_difference": 0.0763, "mean_absolute_difference_as_percent_of_the_mean_size": 8.0, "mean_absolute_difference_in_changes_between_members_as_percent_of_their_mean_size": 16.5}, "ωB97M-V against r²SCAN+rVV10": {"on_each_member's_sign": {"agree": 8, "disagree": 0}, "on_each_pair's_order": {"agree": 25, "disagree": 0, "too_close_to_tell": 3}, "mean_difference": 0.128, "mean_absolute_difference_as_percent_of_the_mean_size": 11.8, "mean_absolute_difference_in_changes_between_members_as_percent_of_their_mean_size": 24.3}}}, {"quantity": "the fastest reaction's effective free-energy barrier G at 250 °C, in eV, such that its rate for a site is (kT/h) exp(−G/kT)", "methods_and_checks": ["Each member is the first loss from one small, full layer, of a molecule from its better-held half (or of the nearest pairs, for a disulfide). A molecule's going back as it came is left out of the losses by heat. Which sorts were searched depends on what lies near those molecules, such as a proton of the face's, so a difference between members may be their packings' doing. A lower path, or another reaction altogether, may exist. Plane-wave PAW DFT on slabs in the DFT code. Learned potentials proposed the structures, r²SCAN+rVV10 converged them, and any other method is a single point on those. Energies have no zero-point terms. The fastest of the searched reactions is taken for each member, by transition-state theory at 250 °C and 10 Pa, so its sort can change along the series. No rate can exceed the gas's collisions with a site. A star marks what is bound to the surface, and an amorphous face is one small patch, whose sites may not be typical. A product can fall back until its by-product leaves, or until a further step uses it up, which is assumed to take a second. An H atom that splits off an arriving molecule on a metal is assumed not to return. This method's transition states missed our check against measurements: r²SCAN+rVV10 put 18 of 19, mostly of small molecules on silicon and metals, lower against the gas than experiments do, and was off by 0.38 eV on average (76% of their mean size, or 3.7 decades in a rate at 250 °C), and rev-vdW-DF2 by 0.30 eV (59%). A second check judged r²SCAN+rVV10's mean errors by pass marks that we fixed beforehand. Its measurements are mostly of small molecules, and its desorptions mostly of weakly bound ones, near 200 K. The 55 free-energy barriers to desorption from metals were 22% off, mostly too high, which passes, but is no better than guessing one value for all (rev-vdW-DF2 was 30% off, mostly too low, and misses). Without Au and Ag r²SCAN+rVV10's error is 32%, which would miss. The 31 on bare oxides and graphite were 18% off, which passes (rev-vdW-DF2 was 29% off, and misses). The 20 prefactors of desorption were 1.5 decades off, mostly too high, which only just passes, but is no better than guessing one value for all. The 16 free-energy barriers to a first reaction on metals were 26% off, mostly too low, which misses (rev-vdW-DF2 was 26% off, mostly too low, and misses). The 14 free-energy barriers to a layer's decomposition on metals were 51% off, mostly too high, which misses, and is no better than guessing one value for all (rev-vdW-DF2 was 50% off, and misses). The worst was four times too high, in a perfect layer that left its fragments no free site, and 3 more layers gave no value. The 10 chances that a precursor reacts at a collision were 4.2 decades off, too high in 8, which misses, and is no better than guessing one value for all (rev-vdW-DF2 was 4.0 decades off, too high in 8, and misses). About half of those references are our estimates from the dose that saturates a face, whereas the calculation is for its best site. The 12 chances that H₂ or CH₄ reacts at a collision with a metal were 1.6 decades off, too high in 12, which passes (rev-vdW-DF2 was 1.0 decades off, too high in 10, and passes). The 43 full layers' densities were 27% off, which misses. On metals the outcome was right for 42 of 43 molecules that react on heating, and 18 of 27 that leave whole, which misses. Another 5 of its slowest cases hadn't ended. No rate was checked for a precursor of Mo, Ru or Hf, on a native oxide, or for any precursor on a layer. These are calculated steps on ideal slabs, and no forecast of whether or where a film grows, even where the methods agree. A rule that we built on such steps called 22 of 50 published cases of selective deposition rightly (44%), where always saying “no selectivity” gets 25."], "members": [{"member": "AcOH [acetic acid]", "note": "AcOH* → AcOH. Its top has no imaginary vibration among the atoms that were moved, so it's very flat, or needs more of the face to move. Its saddle is very loose, or another motion's. In r²SCAN+rVV10 its products lie 0.26 eV above that top, which can matter more to its rate. In r²SCAN+rVV10 that rate is 10^4.6 s⁻¹. The step AcOH* → AcOH uses up a cell's 1 remaining acidic H, so by itself it can take at most 1 of its 5 molecules, and only thins the layer. The layer is crowded, in that its weakest molecule gains up to 0.5 eV less than a lone one in r²SCAN+rVV10. Any one molecule's loss can relieve that, so a fast loss may only thin the layer.", "r²SCAN+rVV10": 0.87, "rev-vdW-DF2": 0.8, "optB88-vdW": 0.78, "HSE06-D3(BJ)": 0.82, "ωB97M-V": 0.8}, {"member": "BuSH [butanethiol]", "note": "C₄H₉S* → C₄H₈ + S* + H*. In r²SCAN+rVV10 that rate is 10^-4.2 s⁻¹.", "r²SCAN+rVV10": 1.78, "rev-vdW-DF2": 1.67, "optB88-vdW": 1.69, "HSE06-D3(BJ)": 1.94, "ωB97M-V": 2.1}, {"member": "EtOH [ethanol]", "note": "C₂H₅O* → C₂H₄ + O* + H*. In r²SCAN+rVV10 that rate is 10^-5.6 s⁻¹. The layer is crowded, in that its weakest molecule gains 0.4 eV less than a lone one in r²SCAN+rVV10. Any one molecule's loss can relieve that, so a fast loss may only thin the layer.", "r²SCAN+rVV10": 1.93, "rev-vdW-DF2": 1.85, "optB88-vdW": 1.87, "HSE06-D3(BJ)": 2.12, "ωB97M-V": 2.23}, {"member": "Hacac [acetylacetone (enol)]", "note": "C₅H₇O₂* + H* → Hacac. A stretch of its way has no located saddle, and a higher one may lie there. In r²SCAN+rVV10 that rate is 10^2.2 s⁻¹. The step C₅H₇O₂* + H* → Hacac uses up a cell's 2 remaining acidic H, so by itself it can take at most 2 of its 4 molecules, and only thins the layer. The layer is crowded, in that its weakest molecule gains 1.1 eV less than a lone one in r²SCAN+rVV10. Any one molecule's loss can relieve that, so a fast loss may only thin the layer.", "r²SCAN+rVV10": 1.12, "rev-vdW-DF2": 1.04, "optB88-vdW": 1.12, "HSE06-D3(BJ)": 1.07, "ωB97M-V": 1.3}, {"member": "Si(nPr)(OMe)₃ [trimethoxy(propyl)silane]", "note": "C₅H₁₃O₃Si* + H* → C₅H₁₄O₃Si. A stretch of its way has no located saddle, and a higher one may lie there. In r²SCAN+rVV10 its products lie 0.97 eV above that top, which can matter more to its rate. In r²SCAN+rVV10 that rate is 10^-1.2 s⁻¹. The layer is crowded, in that its weakest molecule gains 0.3 eV less than a lone one in r²SCAN+rVV10. Any one molecule's loss can relieve that, so a fast loss may only thin the layer.", "r²SCAN+rVV10": 1.48, "rev-vdW-DF2": 1.44, "optB88-vdW": 1.63, "HSE06-D3(BJ)": 1.65, "ωB97M-V": 1.59}, {"member": "SiMe₂(NMe₂)₂ [bis(dimethylamino)dimethylsilane]", "note": "C₄H₁₂NOSi* + H* → C₄H₁₃NOSi. In r²SCAN+rVV10 its products lie 1.66 eV above that top, which can matter more to its rate. In r²SCAN+rVV10 that rate is 10^0.6 s⁻¹. The step C₄H₁₂NOSi* + H* → C₄H₁₃NOSi uses up a cell's 2 remaining acidic H, so by itself it can take at most 2 of its 4 molecules, and only thins the layer. The layer is crowded, in that its weakest molecule gains 0.8 eV less than a lone one in r²SCAN+rVV10. Any one molecule's loss can relieve that, so a fast loss may only thin the layer.", "r²SCAN+rVV10": 1.3, "rev-vdW-DF2": 1.02, "optB88-vdW": 1.37, "HSE06-D3(BJ)": 1.37, "ωB97M-V": 1.46}, {"member": "SiMe₃(NMe₂) [(dimethylamino)trimethylsilane]", "note": "C₃H₉OSi* + H* → C₃H₁₀OSi. In r²SCAN+rVV10 its products lie 0.39 eV above that top, which can matter more to its rate. In r²SCAN+rVV10 that rate is 10^2.1 s⁻¹. The step C₃H₉OSi* + H* → C₃H₁₀OSi uses up a cell's 1 remaining acidic H, so by itself it can take at most 1 of its 5 molecules, and only thins the layer. The layer is crowded, in that its weakest molecule gains 0.4 eV less than a lone one in r²SCAN+rVV10. Any one molecule's loss can relieve that, so a fast loss may only thin the layer.", "r²SCAN+rVV10": 1.14, "rev-vdW-DF2": 1.01, "optB88-vdW": 1.06, "HSE06-D3(BJ)": 1.2, "ωB97M-V": 1.27}, {"member": "hexyne [3-hexyne]", "note": "C₆H₁₁O* + H* → C₆H₁₂O. In r²SCAN+rVV10 its products lie 0.88 eV above that top, which can matter more to its rate. In r²SCAN+rVV10 that rate is 10^4.3 s⁻¹. The step C₆H₁₁O* + H* → C₆H₁₂O uses up a cell's 2 remaining acidic H, so by itself it can take at most 2 of its 4 molecules, and only thins the layer. The C₆H₁₂O that leaves is the enol. The ketone wasn't searched, and may leave sooner.", "r²SCAN+rVV10": 0.91, "rev-vdW-DF2": 0.74, "optB88-vdW": 1.03, "HSE06-D3(BJ)": 0.98, "ωB97M-V": 1.0}], "agreement": {"margin": 0.05, "all methods": {"on_each_member's_sign": {"agree": 8, "disagree": 0}, "on_each_pair's_order": {"agree": 23, "disagree": 2, "too_close_to_tell": 3}}, "rev-vdW-DF2 against r²SCAN+rVV10": {"on_each_member's_sign": {"agree": 8, "disagree": 0}, "on_each_pair's_order": {"agree": 24, "disagree": 0, "too_close_to_tell": 4}, "mean_difference": -0.12, "mean_absolute_difference_as_percent_of_the_mean_size": 9.1, "mean_absolute_difference_in_changes_between_members_as_percent_of_their_mean_size": 18.1}, "optB88-vdW against r²SCAN+rVV10": {"on_each_member's_sign": {"agree": 8, "disagree": 0}, "on_each_pair's_order": {"agree": 25, "disagree": 0, "too_close_to_tell": 3}, "mean_difference": 0.0025, "mean_absolute_difference_as_percent_of_the_mean_size": 6.3, "mean_absolute_difference_in_changes_between_members_as_percent_of_their_mean_size": 24.9}, "HSE06-D3(BJ) against r²SCAN+rVV10": {"on_each_member's_sign": {"agree": 8, "disagree": 0}, "on_each_pair's_order": {"agree": 26, "disagree": 0, "too_close_to_tell": 2}, "mean_difference": 0.0775, "mean_absolute_difference_as_percent_of_the_mean_size": 7.8, "mean_absolute_difference_in_changes_between_members_as_percent_of_their_mean_size": 23.7}, "ωB97M-V against r²SCAN+rVV10": {"on_each_member's_sign": {"agree": 8, "disagree": 0}, "on_each_pair's_order": {"agree": 26, "disagree": 0, "too_close_to_tell": 2}, "mean_difference": 0.153, "mean_absolute_difference_as_percent_of_the_mean_size": 12.9, "mean_absolute_difference_in_changes_between_members_as_percent_of_their_mean_size": 30.9}}}]}